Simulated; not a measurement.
{"formula": "Tl3Y2AcSe6", "space_group": "C2/m", "property": "relaxed structure and formation energy", "method": {"name": "r²SCAN+rVV10", "program": "our DFT code", "known_error": "On compounds with a large volume per atom in our tests, it missed measured formation enthalpies by 0.06 eV per atom and volumes by 1.7% on average."}, "notes": ["A learned potential took the relaxation's first steps, and DFT finished it. No distortion of lower symmetry was looked for, except any that an order of spins or orbitals brings, so the crystal may be unstable against one.", "The values with spin–orbit coupling rest on a further run, with no atom moved. All the others leave it out. In our tests on six compounds, our DFT code and VASP differed by 0.01 eV per atom on average in the coupling's effect on the formation energy.", "The hull is built from a list of measured and predicted phases of these elements, in the same method. Most of those were relaxed by a learned potential and then loosely by DFT, which in a few left the potential's cell as it was.", "In our tests the cohesive energies of 22 transition metals missed by 0.4 eV per atom on average, and a compound carries its elements' errors in proportion.", "Without spin–orbit coupling, which lowers free atoms of Tl, Pb, Bi and Po, the cohesive energy is too high.", "A label such as Tl1 counts that element's sites, in the structure's order.", "The formation energy is relative to hcp Tl, hcp Y (ferromagnetic in r²SCAN+rVV10, unlike the real metal; the moments lower that metal by about 40 meV per Y atom), fcc Ac and trigonal Se.", "Our list of phases has no other structure of this formula, so none was compared.", "Actinium has no stable isotope, so this crystal is radioactive.", "The gap in r²SCAN+rVV10 is typically 20 to 30% too narrow, by our tests."], "values": {"formation_energy_eV_per_atom": -1.606, "energy_above_hull_meV_per_atom": 22, "cohesive_energy_eV_per_atom": 4.59, "band_gap_eV": 1.65, "gap_is_direct": false, "least_direct_gap_eV": 1.97, "density_g_per_cm3": 6.81, "volume_Å3_per_atom": 30.3, "magnetic_order": "none", "formation_energy_with_spin_orbit_eV_per_atom": -1.568, "band_gap_with_spin_orbit_eV": 1.62, "least_direct_gap_with_spin_orbit_eV": 1.81, "dimensions_of_bonding": 3, "is_polar": false, "nearest_neighbours_Å": {"Y–Se": 2.88, "Ac–Se": 3.06, "Tl–Se": 3.22}, "neighbours": {"Tl1": "6 Se (2 at 3.22 and 4 at 3.36 Å) [TlSe₆ octahedron, angles 78 to 102°]", "Tl2": "6 Se (2 at 3.23, 2 at 3.36 and 2 at 3.37 Å) [TlSe₆ octahedron, angles 78 to 103°]", "Y": "6 Se (2 at 2.88 and 4 at 2.90 Å) [YSe₆ octahedron, angles 84 to 93°]", "Ac": "6 Se (2 at 3.06 and 4 at 3.08 Å) [AcSe₆ octahedron, angles 85 to 95°]", "Se1": "2 Y at 2.88 Å, 1 Ac at 3.06 Å and 3 Tl (1 at 3.22 and 2 at 3.36 Å)", "Se2": "2 Y at 2.90 Å, 1 Ac at 3.08 Å and 3 Tl (1 at 3.23, 1 at 3.36 and 1 at 3.37 Å)"}, "lowest_mixture_of_other_formulas": [{"formula": "TlYSe2", "space_group": "R-3m", "share_of_atoms": 0.667, "formation_energy_eV_per_atom": -1.608, "structure_is_from": "the Materials Project"}, {"formula": "TlAc5Se8", "space_group": "I-4", "share_of_atoms": 0.233, "formation_energy_eV_per_atom": -2.203, "structure_is_by_analogy": true}, {"formula": "Tl2Se", "space_group": "P3", "share_of_atoms": 0.1, "formation_energy_eV_per_atom": -0.424, "structure_is_by_analogy": true}], "energy_above_that_mixture_meV_per_atom": 22}, "structure": {"cell": {"a": 7.417, "b": 12.813, "c": 8.038, "beta": 107.84}, "sites": [["Tl", "2a", 0, 0, 0], ["Tl", "4g", 0, 0.3376, 0], ["Y", "4h", 0, 0.1668, 0.5], ["Ac", "2d", 0, 0.5, 0.5], ["Se", "4i", 0.2154, 0, 0.7074], ["Se", "8j", 0.2478, 0.3231, 0.7128]], "relaxed_in": "r²SCAN+rVV10", "before_relaxation": {"source": "a calculated one from the Alexandria database", "space_group": "C2/m", "cell": {"a": 7.491, "b": 12.95, "c": 8.138, "beta": 107.83}, "sites": [["Tl", "2a", 0, 0, 0], ["Tl", "4g", 0, 0.3363, 0], ["Y", "4h", 0, 0.1667, 0.5], ["Ac", "2d", 0, 0.5, 0.5], ["Se", "4i", 0.216, 0, 0.7058], ["Se", "8j", 0.2464, 0.3236, 0.7099]]}}, "notes_on_the_results": {"notes": ["Through its 6 Se, each Tl shares edges with 6 Tl, 4 Y and 2 Ac, and corners with 4 Y and 2 Ac. Through its 6 Se, Y shares edges with 6 Tl, 3 Y and 3 Ac, and corners with 6 Tl. Through its 6 Se, Ac shares edges with 6 Tl and 6 Y, and corners with 6 Tl.", "No moments survive from a start with parallel spins.", "The band gap is indirect, from the zone-boundary point k = (0, 0, 0.5) to the zone-boundary point k = (0.5, 0.5, −0.5). The least direct gap lies at the zone-boundary point k = (0, 0, 0.5). Here k is in the reciprocal axes of the conventional cell."]}, "run_times": {"relaxation_and_ground_state": ["The learned potential PET-MAD, first guess at the structure, which DFT may not use (12 atoms): 19 s on 4 vCPUs (AMD EPYC).", "Our DFT code, r²SCAN+rVV10 single point, 2 runs (12 atoms, 3×3×3 k-mesh): 45 s and 1.9 min (spin-polarised) on 4 vCPUs (Intel Xeon).", "Our DFT code, r²SCAN+rVV10 relaxation, 2 runs (12 atoms): 1.7 min (5×5×5 k-mesh, 2 steps) and 2.0 min (3×3×3 k-mesh, 10 steps) on 16 vCPUs (Intel Xeon).", "Our DFT code, r²SCAN+rVV10 single point with band energies, 3 runs (12 atoms, 3×3×3 k-mesh): from 8 s (bands at 27 k-points) to 28 s (bands at 77 k-points) on 16 vCPUs, summing to 60 s.", "Our DFT code, r²SCAN+rVV10+SOC single point with band energies (12 atoms, 3×3×3 k-mesh, bands at 12 k-points): 1.7 min on 16 vCPUs (Intel Xeon).", "Together these used 1.9 vCPU-hours."]}}